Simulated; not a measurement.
{"formula": "Cu2MgSiTe3S", "space_group": "Cm", "property": "Raman spectrum", "method": {"name": "harmonic modes at Γ, from force constants by displacements in r²SCAN+rVV10, and Born charges and Raman tensors by perturbation theory in r²SCAN, with Placzek's formula for a powder's areas at 532 nm and 300 K, off resonance", "program": "The DFT code, with our own scripts for the modes, their symmetries and their areas", "known_error": "In our tests on 40 insulators, half of 110 measured Raman lines were met within 1.4%, and nine in ten within 7%; the line of largest area was the one that is measured strongest in 8 of 10 crystals (whose spectra we took from memory), and no efficiency was set against a measured one."}, "notes": ["Strongest means of largest area. Widths aren't calculated, and a narrow line may stand taller.", "Only a few kinds of bond are examined in naming a mode's motion, so it may also stretch others.", "Copper's filled 3d levels lie too high in r²SCAN, which often makes the gap far too narrow, so the electrons' response may be several times too large.", "Stability away from Γ wasn't calculated.", "The values leave out spin–orbit coupling.", "The remaining notes are on the crystal's structure and ground state.", "r²SCAN+rVV10 puts Cu's and Ag's filled d levels too high, so such a compound's gap is typically 0.6 to 1.1 eV too narrow, and can close."], "caution": "Some of these results are doubtful; see the notes after them.", "values": {"lines_allowed_by_symmetry": 21, "strongest_line_cm-1": 231, "strongest_line_percent_of_area": 30, "strongest_line_efficiency_1e-9_per_cm_per_sr": 5800, "total_efficiency_1e-9_per_cm_per_sr": 19000, "lines": [{"frequency_cm-1": 53, "symmetry": "A″", "area_percent_of_strongest": "<1", "kinetic_energy_and_motion": "Te 61%, Cu 28%"}, {"frequency_cm-1": 60, "symmetry": "A′", "area_percent_of_strongest": 3, "kinetic_energy_and_motion": "Te 61%, Cu 18%"}, {"frequency_cm-1": 70, "symmetry": "A″", "area_percent_of_strongest": 4, "kinetic_energy_and_motion": "Cu 67%, Te 30%"}, {"frequency_cm-1": 90, "symmetry": "A″", "area_percent_of_strongest": 41, "kinetic_energy_and_motion": "Te 59%, Cu 35%"}, {"frequency_cm-1": 94, "symmetry": "A′", "area_percent_of_strongest": 10, "kinetic_energy_and_motion": "Te 44%, Cu 43%"}, {"frequency_cm-1": 101, "symmetry": "A′", "area_percent_of_strongest": 7, "kinetic_energy_and_motion": "Te 64%, Mg 16%"}, {"frequency_cm-1": 134, "symmetry": "A′", "area_percent_of_strongest": 3, "kinetic_energy_and_motion": "Cu 76%, Te 23%"}, {"frequency_cm-1": 149, "symmetry": "A″", "area_percent_of_strongest": 1, "kinetic_energy_and_motion": "Te 57%, Cu 39%"}, {"frequency_cm-1": 155, "symmetry": "A′", "area_percent_of_strongest": 37, "kinetic_energy_and_motion": "Te 56%, Cu 39%"}, {"frequency_cm-1": 157, "symmetry": "A″", "area_percent_of_strongest": 10, "kinetic_energy_and_motion": "Cu 53%, Te 44%"}, {"frequency_cm-1": 164, "symmetry": "A″", "area_percent_of_strongest": 11, "kinetic_energy_and_motion": "Te 58%, Cu 41%"}, {"frequency_cm-1": 171, "symmetry": "A′", "area_percent_of_strongest": 15, "kinetic_energy_and_motion": "Cu 58%, Te 42%"}, {"frequency_cm-1": 184, "symmetry": "A′", "area_percent_of_strongest": 18, "kinetic_energy_and_motion": "Te 40%, S 27%, Mg 24%"}, {"frequency_cm-1": 231, "symmetry": "A′", "area_percent_of_strongest": 100, "kinetic_energy_and_motion": "S 37%, Mg 28%, Si 16%"}, {"frequency_cm-1": 239, "symmetry": "A′", "area_percent_of_strongest": 26, "kinetic_energy_and_motion": "Mg 56%, Te 20%"}, {"frequency_cm-1": 243, "symmetry": "A″", "area_percent_of_strongest": 7, "kinetic_energy_and_motion": "Mg 86%"}, {"frequency_cm-1": 275, "symmetry": "A″", "area_percent_of_strongest": 28, "kinetic_energy_and_motion": "S 82%; stretches Cu–S"}, {"frequency_cm-1": 317, "symmetry": "A′", "area_percent_of_strongest": 1, "kinetic_energy_and_motion": "Mg 45%, S 37%"}, {"frequency_cm-1": 349, "symmetry": "A″", "area_percent_of_strongest": "<1", "kinetic_energy_and_motion": "Si 88%"}, {"frequency_cm-1": 357, "symmetry": "A′", "area_percent_of_strongest": 2, "kinetic_energy_and_motion": "Si 73%"}, {"frequency_cm-1": 434, "symmetry": "A′", "area_percent_of_strongest": 5, "kinetic_energy_and_motion": "Si 60%, S 39%; stretches Si–S"}], "optical_modes_by_where_symmetry_allows_them": {"Raman and infrared": "12A′ + 9A″"}, "mean_electronic_permittivity": 8.49}, "structure": {"cell": {"a": 8.384, "b": 8.391, "c": 6.968, "beta": 125.8}, "sites": [["Cu", "4b", 0, 0.225, 0], ["Mg", "2a", 0.4545, 0, 0.4455], ["Si", "2a", 0.0048, 0, 0.4664], ["Te", "2a", 0.6314, 0, 0.2041], ["Te", "4b", 0.1253, 0.2365, 0.7413], ["S", "2a", 0.0916, 0, 0.2256]], "relaxed_in": "r²SCAN+rVV10", "starting_structure": "a calculated one from the Open Quantum Materials Database"}, "ground_state": {"method": "r²SCAN+rVV10", "program": "dft", "energy_above_hull_meV_per_atom": 87, "magnetic_order": "none"}, "notes_on_the_results": {"notes": ["In the vibration at 231 cm⁻¹, with the largest move of an atom taken as 0.1 Å, the first-order changes of length include +0.08 Å for Cu–S (2.28 Å long), +0.02 Å for Mg–S (2.48 Å long), −0.05 to −0.02 Å for Si–Te (2.52 to 2.54 Å long) and −0.11 to +0.03 Å for Mg–Te (2.78 to 2.82 Å long, and changing most at 2.82).", "For the three strongest lines, the sites with at least 15% of the kinetic energy are: S (37%), Mg (28%) and Si (16%) in the A′ line at 231 cm⁻¹; Te2 (56%) and Cu (35%) in the A″ line at 90 cm⁻¹; Te2 (39%), Cu (39%) and Te1 (17%) in the A′ line at 155 cm⁻¹. An element's sites are numbered in the structure's order.", "With a least direct gap of only 1.21 eV in r²SCAN+rVV10, the Raman strengths are rough, and in our test a gap of 1.2 eV gave ZnO the wrong strongest line. They grow fast as a gap narrows, so any error in the gap shows in them, and a laser of 2.33 eV that is near the real gap, or above it, gives other strengths, by resonance.", "Polar modes are given at their transverse frequencies, with only the Raman area that is scattered within about 15 cm⁻¹ of those. Their longitudinal and oblique waves scatter at other frequencies, up to 452 cm⁻¹, and are left out of the lines, the total and the shares."]}, "run_times": {"this_property": ["r²SCAN+rVV10 finite-difference Γ-point phonons with their ground state (8 atoms, 120 k-points): 99 s on 16 vCPUs (AMD EPYC).", "r²SCAN DFPT permittivity and Born charges with their ground state (8 atoms, 120 k-points, further k-points of its own for the field's response): 58 s on 16 vCPUs (AMD EPYC).", "r²SCAN DFPT Raman tensors and χ⁽²⁾ with their ground state (8 atoms, 4×4×4 k-mesh, 448-point k-mesh for the density and further k-points of its own for the field's response): 20 min on 16 vCPUs (AMD EPYC).", "Together these used 5.9 vCPU-hours."]}}